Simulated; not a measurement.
{"formula": "Al5C3N", "space_group": "P6_3mc", "property": "barrier to an ion's migration", "of": {"ion": "N", "charge": -3, "mechanism": "vacancy", "path": "the easiest"}, "method": {"name": "r²SCAN in a supercell, on paths from nudged elastic bands in the learned potential PET-MAD", "program": "The DFT code, with UPET 0.3.1 and ASE 3.30 for the paths", "known_error": "Ions with a charge of over 2, whose supercells err more, weren't tested against measurements, but plain r²SCAN missed 15 measured barriers of other vacancies by 0.12 eV on average."}, "notes": ["The remaining notes are on the crystal's structure and ground state.", "A real form can lie above another if it is made at high pressure or temperature. DFT can also misrank two forms, as r²SCAN puts rutile above anatase, and hcp Co above bcc.", "The gap in r²SCAN is typically 20 to 30% too narrow, by our tests."], "caution": "Some of these results are doubtful; see the notes after them.", "structure": {"cell": {"a": 3.289, "c": 21.682}, "sites": [["Al", "2a", 0, 0, 0], ["Al", "2a", 0, 0, 0.1883], ["Al", "2b", "1/3", "2/3", 0.0846], ["Al", "2b", "1/3", "2/3", 0.3028], ["Al", "2b", "1/3", "2/3", 0.8946], ["C", "2a", 0, 0, 0.0985], ["C", "2a", 0, 0, 0.3455], ["C", "2b", "1/3", "2/3", 0.9817], ["N", "2b", "1/3", "2/3", 0.218]], "relaxed_in": "r²SCAN", "starting_structure": "a measured one from the Crystallography Open Database"}, "values": {"barrier_eV": null}, "ground_state": {"method": "r²SCAN", "program": "dft", "energy_above_hull_meV_per_atom": 55, "magnetic_order": "none"}, "notes_on_the_results": {"notes": ["No barrier is given, since with the charge of N as a simple ion, the vacancy's supercell has no gap left, so either that isn't its charge or the supercell is too small.", "The search ran in the learned potential PET-MAD, in a supercell of 126 atoms that repeats every 8.7 Å, with the crystal's lattice held. The vacancy is made by removing N³⁻, against a uniform background charge. A real vacancy may take a lower charge than that.", "Energies are counted from the vacancy's lowest form, and the potential's values, with the same correction for the cell's size, are in brackets. Those values and all of the potential's other figures below come from structures that the potential relaxed and DFT didn't. The hop calculated in r²SCAN is one of 3.29 Å along a, with its saddle at 2.99 eV (3.21).", "The potential's own energies, on structures that it relaxed and DFT didn't, give 3.21 eV. Taken as they stand, DFT's give a path in the ab plane at 2.99 eV, which includes 0.00 eV for the cell's size, from structures that the potential relaxed and DFT didn't. That figure fails a check, so it may be far off, and doesn't count as a value.", "In the supercell the potential has 3.21 eV for the saddle that limits its own easiest path, and on the same structures, with no atom moved, a second potential, PET-OMat, has 2.37 eV.", "The remaining notes are on the crystal's structure and ground state.", "Another structure of this formula, one from the Materials Project in space group P6_3/mmc, lies 9 meV per atom below the crystal."]}, "run_times": {"this_property": ["The learned potential PET-MAD, relaxations and nudged elastic bands for a vacancy's hops, then single points of the smaller cell in PET-OMat (125 atoms, at least 1 path, minima and saddles relaxed again with 251 atoms): 2.4 min on 16 vCPUs (Intel Xeon).", "The learned potential PET-MAD, finite-difference Hessian to precondition DFT's steps, 2 runs (125 atoms): 3.0 to 3.2 min each on 4 vCPUs (AMD EPYC).", "r²SCAN single point, 8 runs (125 atoms, 1 k-point, charged cell): 6 to 17 s each on 16 vCPUs, summing to 82 s.", "Together these used 84 vCPU-minutes."]}}